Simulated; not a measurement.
{"material": "amorphous In₁₁Te₈₉", "nominal_atomic_percent": {"In": 11.0, "Te": 89.0}, "how_its_cells_were_made": "A learned potential (a NEP) cooled 6 melts of about 100 atoms (starting temperature 1200 K) at 0.7 to 2.1 K/ps, under 0.3 GPa, and another, PET-MAD, annealed them. VASP, in r²SCAN+rVV10 without spin, then relaxed each glass's atoms and volume at 0 K. The melts were cooled under a load, which was chosen to bring six trial glasses near their measured densities. So fast a quench leaves more disorder than a real glass has, and the composition may really crystallise or unmix.", "cell": "Number 3 of 6. One cell's values scatter about the glass's.", "atoms_in_the_cell": {"In": 12, "Te": 91}, "structure": {"method": "A learned potential's quench, last relaxed in r²SCAN+rVV10 by our DFT code.", "cubic_cell_side_angstrom": 15.561, "positions_angstrom": {"In": [[1.14, 4.95, 10.66], [4.06, 10.76, 9.8], [4.15, 12.83, 2.64], [12.1, 14.98, 8.94], [12.35, 3.24, 10.28], [3.53, 7.06, 2.3], [2.36, 9.0, 12.82], [1.49, 3.93, 4.72], [15.14, 0.69, 12.45], [2.61, 0.81, 2.56], [13.43, 10.89, 6.71], [3.17, 13.22, 12.32]], "Te": [[14.49, 13.45, 12.63], [14.25, 2.94, 0.56], [8.08, 4.81, 0.37], [5.29, 2.21, 9.42], [5.93, 8.27, 5.32], [8.98, 11.74, 9.91], [8.69, 1.29, 10.21], [9.31, 13.84, 8.18], [7.56, 13.8, 13.21], [6.78, 0.91, 13.73], [11.36, 10.13, 9.88], [10.69, 5.4, 5.05], [10.59, 12.87, 1.78], [4.95, 13.46, 6.53], [6.7, 4.77, 13.6], [5.71, 14.03, 10.97], [6.61, 11.57, 3.2], [0.41, 11.96, 2.79], [6.29, 8.23, 9.91], [2.58, 12.58, 4.96], [5.87, 11.11, 7.72], [6.23, 4.81, 9.65], [13.26, 12.56, 4.47], [2.18, 3.52, 1.99], [8.27, 2.37, 4.14], [1.07, 12.69, 14.23], [9.57, 11.95, 5.91], [9.88, 3.0, 11.9], [0.3, 8.44, 9.2], [3.68, 14.71, 8.71], [0.3, 5.58, 7.76], [0.26, 9.23, 3.47], [0.54, 3.47, 13.12], [7.88, 7.58, 1.15], [12.77, 11.82, 0.13], [0.35, 10.39, 11.25], [6.73, 2.01, 6.51], [7.17, 6.27, 3.79], [13.54, 2.35, 3.22], [4.66, 10.57, 12.59], [4.82, 4.62, 2.82], [10.62, 2.0, 8.08], [2.63, 2.94, 8.8], [8.25, 7.69, 7.98], [2.3, 0.34, 11.56], [2.8, 10.98, 1.03], [8.98, 11.05, 15.49], [12.61, 3.68, 6.31], [12.82, 9.27, 3.61], [7.67, 4.72, 7.24], [13.2, 4.53, 12.79], [8.25, 1.25, 0.42], [11.66, 0.11, 2.27], [15.5, 2.37, 6.49], [15.06, 6.08, 4.49], [4.05, 5.25, 14.48], [3.44, 6.49, 11.82], [11.5, 4.57, 2.59], [0.93, 15.39, 5.76], [11.05, 14.51, 11.72], [14.29, 1.22, 9.78], [3.24, 7.74, 5.09], [6.42, 0.79, 2.57], [13.01, 5.54, 8.66], [0.28, 9.5, 6.36], [10.6, 0.56, 4.79], [14.25, 6.67, 11.26], [3.51, 1.04, 5.21], [13.34, 12.29, 9.14], [14.11, 5.91, 1.87], [8.24, 8.67, 13.83], [14.54, 0.17, 15.52], [15.5, 15.41, 2.75], [10.99, 8.33, 13.46], [9.74, 7.68, 10.38], [11.22, 9.03, 6.8], [13.23, 14.96, 5.96], [1.79, 12.44, 9.78], [5.05, 9.06, 1.09], [6.74, 12.57, 0.11], [3.28, 2.49, 13.18], [12.3, 9.21, 0.88], [11.71, 1.02, 13.3], [8.33, 13.67, 4.02], [11.98, 10.81, 12.8], [3.51, 8.05, 9.12], [1.31, 6.41, 0.5], [0.47, 8.73, 14.84], [4.22, 14.98, 0.78], [9.98, 9.4, 4.33], [3.15, 5.08, 6.83]]}}, "density": {"method": "The volume that VASP's r²SCAN+rVV10 gave after the learned potential's quench.", "known_error": "It was about 4% under the measured density in 32 chalcogenide glasses and films.", "g_per_cm3": 5.72}, "thermal_conductivity": {"method": "Calculated by the harmonic theory of Allen and Feldman, in r²SCAN+rVV10 without spin, by our plane-wave PAW DFT code. That relaxed the cell's atoms again at its volume, to 0.003 eV/Å, and found its force constants by perturbation theory, at 300 eV and Γ. They were interpolated to 4×4×4 wavevectors, with the long-ranged forces of the Born charges. A mode's diffusivity sums its couplings to the others by the heat flux, and we gave that sum's delta function a Gaussian's standard deviation of 0.25 meV, which is four spacings of the lower half of the modes. The modes have Bose–Einstein statistics, and the structure is frozen at every temperature. Anharmonicity, the long free paths of sound waves, any electrons' heat and a film's interfaces are left out.", "known_error": "It usually reads low, and it failed its check on changes. For about 35 chalcogenide glasses and films at room temperature, it gave a median of about 0.75 of the measured value, and 0.6 to 1.15 for eight in ten. Most bulk selenides read about 0.7, as did Ge₂Sb₂Te₅, the best-measured film, while one laboratory's films and two Te-rich glasses mostly read high. It followed the changes among bulk Ge–Ga–Se glasses, but among like tellurides it did worse than assuming none. Other temperatures are unchecked, and many such glasses soften or crystallise below 600 K.", "at_300_k_w_per_m_k": 0.134, "along_x_y_and_z_at_300_k_w_per_m_k": [0.121, 0.143, 0.137], "by_temperature_w_per_m_k": {"100 K": 0.126, "150 K": 0.131, "200 K": 0.132, "250 K": 0.133, "300 K": 0.134, "400 K": 0.134, "500 K": 0.134, "600 K": 0.134}}, "dielectric_response": {"method": "Perturbation theory in r²SCAN+rVV10 by our DFT code, on one shifted k-point, with the ions' part from the harmonic modes at Γ. One soft mode can dominate that part in a cell.", "known_error": "These weren't checked against measurements, and defect levels in a quenched cell's gap can inflate them. In 99 chalcogenide cells the electronic constant was a median 6% above that of a method in VASP, and the static one 9%. In this cell, the program warned that the k-points may be too few for this response.", "electronic_dielectric_constant": 20.9, "static_dielectric_constant": 51.9, "mean_born_charges_e": {"In": 3.06, "Te": -0.4}}, "notes_on_the_results": {"remarks": ["1 of the 6 melts showed Bragg peaks at first, and ended amorphous only when cooled again, faster."]}, "run_times": ["r²SCAN+rVV10 relaxation, perturbation theory with a field and Allen–Feldman sums in our DFT code (103 atoms): 5,717 s on 16 vCPUs (Intel Xeon)."]}